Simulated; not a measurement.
{"formula": "Tl2Zn(SO4)2·6H2O", "space_group": "P2_1/c", "property": "effective masses", "method": {"name": "r²SCAN without spin–orbit coupling or phonons, as the bare bands' conductivity masses, averaged over each edge's carriers at 300 K", "program": "The DFT code and BoltzTraP2 26.3.1"}, "notes": ["A carrier's mass is the harmonic mean over directions.", "The distance to the next band is the least at one k-point, among the states within 0.1 eV of the edge.", "Spin–orbit coupling on its heavy atoms can change the masses markedly.", "Coordinates of k are in the reciprocal axes of the conventional cell.", "The remaining notes are on the crystal's structure and ground state.", "The gap in r²SCAN is typically 20 to 30% too narrow, by our tests.", "With spin–orbit coupling a gap in r²SCAN is usually too narrow, so it needn't be nearer the real one than the gap without."], "caution": "Some of these results are doubtful; see the notes after them.", "structure": {"cell": {"a": 6.227, "b": 12.331, "c": 9.133, "beta": 105.96}, "sites": [["Tl", "4e", 0.3492, 0.1498, 0.6334], ["Zn", "2a", 0, 0, 0], ["H", "4e", 0.0048, 0.6886, 0.6472], ["H", "4e", 0.0711, 0.5982, 0.7729], ["H", "4e", 0.0917, 0.1253, 0.2483], ["H", "4e", 0.3209, 0.0925, 0.216], ["H", "4e", 0.3219, 0.6441, 0.5254], ["H", "4e", 0.3392, 0.5585, 0.4036], ["S", "4e", 0.2661, 0.6345, 0.0929], ["O", "4e", 0.0274, 0.1136, 0.8295], ["O", "4e", 0.0526, 0.6734, 0.1179], ["O", "4e", 0.1646, 0.1122, 0.1677], ["O", "4e", 0.2226, 0.5673, 0.9539], ["O", "4e", 0.3002, 0.5666, 0.4999], ["O", "4e", 0.3889, 0.5671, 0.225], ["O", "4e", 0.4077, 0.7289, 0.0805]], "relaxed_in": "r²SCAN", "starting_structure": "a calculated one from the Materials Project"}, "values": {"electron_mass_mₑ": 0.97, "electron_masses_by_direction_mₑ": {"at 12° from a": 0.69, "at 12° from the normal to the ab plane": 0.89, "along b": 2.0}, "electron_density_of_states_mass_mₑ": 1.0, "effective_density_of_conduction_states_at_300_K_per_cm3": 2.7e+19, "conduction_bottom_at": "zone-boundary point k = (0.5, 0, 0)", "distance_to_the_next_conduction_band_eV": 0.08, "hole_mass_mₑ": 7.6, "hole_masses_by_direction_mₑ": {"at 19° from [101]": 6.3, "at 3° from [10−1]": 7.5, "along b": 9.7}, "hole_density_of_states_mass_mₑ": 7.8, "effective_density_of_valence_states_at_300_K_per_cm3": 5.5e+20, "valence_top_at": "zone-boundary point k = (0.5, 0, 0)", "distance_to_the_next_valence_band_eV": 0.0}, "ground_state": {"method": "r²SCAN", "program": "dft", "energy_above_hull_meV_per_atom": 0, "magnetic_order": "none"}, "notes_on_the_results": {"notes": ["The remaining notes are on the crystal's structure and ground state.", "The ground state's band edges weren't searched for again with spin–orbit coupling, so its gap with that may be too wide."], "on_the_method": {"known_error": "We have no test on bands as narrow as its holes', whose masses depend strongly on the functional, and whose real carriers often hop as small polarons."}}, "run_times": {"this_property": ["r²SCAN single point with band energies, 7 runs (62 atoms, 12 k-points): from 8 s (bands at 1 k-point) to 3.4 min (bands at 320 k-points) on 16 vCPUs, summing to 7.0 min.", "BoltzTraP2, band interpolation and Boltzmann transport (62 atoms, 13 bands, 521 irreducible k-points): 14 s on 4 vCPUs (AMD EPYC).", "Together these used 1.9 vCPU-hours."]}}